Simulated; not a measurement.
{"formula": "Mg2Cu6As5", "space_group": "I4/mmm", "property": "electric field gradients and quadrupole couplings", "method": {"name": "r²SCAN", "program": "dft", "known_error": "In our tests on 74 crystals, 83 quadrupole couplings of various elements lay typically 10% from the measured ones, and within 25% four times in five, though small ones can be far off."}, "notes": ["The gradients are for atoms at rest. Vzz is the tensor's principal value of largest size. A coupling is the size of eQVzz/h, for the isotope's tabulated quadrupole moment Q (Stone, IAEA, INDC(NDS)-0833, 2021). A site's number counts its element's sites in the structure's order."], "caution": "Some of these results are doubtful; see the notes after them.", "structure": {"cell": {"a": 3.823, "c": 29.284}, "sites": [["Mg", "4e", 0, 0, 0.152], ["Cu", "4d", 0, 0.5, 0.25], ["Cu", "8g", 0, 0.5, 0.0532], ["As", "2a", 0, 0, 0], ["As", "4e", 0, 0, 0.3022], ["As", "4e", 0, 0, 0.3952]], "relaxed_in": "r²SCAN", "starting_structure": "a guess, made by putting other elements into a structure that a learned potential had relaxed, and scaling its cell"}, "values": {"sites": {"Mg": {"Vzz_1e21_V_per_m2": 0.4, "asymmetry": 0.0, "isotope": "25Mg", "quadrupole_coupling_size_MHz": 1.92, "highest_NQR_line_MHz": 0.575}, "Cu1": {"Vzz_1e21_V_per_m2": 0.82, "asymmetry": 0.0, "Vzz_axis": "along c", "isotope": "63Cu", "quadrupole_coupling_size_MHz": 4.37, "highest_NQR_line_MHz": 2.19}, "Cu2": {"Vzz_1e21_V_per_m2": 0.6, "asymmetry": 0.35, "Vzz_axis": "along c", "isotope": "63Cu", "quadrupole_coupling_size_MHz": 3.19, "highest_NQR_line_MHz": 1.62}, "As1": {"Vzz_1e21_V_per_m2": null}, "As2": {"Vzz_1e21_V_per_m2": 11.0, "asymmetry": 0.0, "isotope": "75As", "quadrupole_coupling_size_MHz": 83.0, "highest_NQR_line_MHz": 41.5}, "As3": {"Vzz_1e21_V_per_m2": 13.2, "asymmetry": 0.0, "isotope": "75As", "quadrupole_coupling_size_MHz": 99.3, "highest_NQR_line_MHz": 49.7}}}, "ground_state": {"method": "r²SCAN", "program": "dft", "energy_above_hull_meV_per_atom": 160, "magnetic_order": "none"}, "notes_on_the_results": {"notes": ["In 10²¹ V/m², Vzz comes out as −0.96 (asymmetry 0.00) at As1. That isn't given as a value, since it changes much with the k-points.", "At Cu2, a coarser mesh of k-points changes the gradient by 7%.", "By Löwdin's projections, Cu1's d orbitals hold 9.75 electrons, and dxy + dx²−y² − (dxz + dyz)/2 − dz² is +0.01, with z along the axis of Vzz; Cu2's d orbitals hold 9.75 electrons, and dxy + dx²−y² − (dxz + dyz)/2 − dz² is +0.01, with z along the axis of Vzz. These counts move charge from anions to cations, so they compare only between sites with like neighbours, and to about 0.03 electron. A positive imbalance makes Vzz more positive, but uneven p orbitals, which aren't counted, often outweigh it.", "At Mg, As2 and As3, a coarser mesh of k-points may change the gradient by up to a quarter, or by 0.04 × 10²¹ V/m² where it is small."]}, "run_times": {"this_property": ["r²SCAN single point with electric field gradients (13 atoms, 1,152 k-points): 34 s on 16 vCPUs (Intel Xeon).", "r²SCAN single point with electric field gradients (13 atoms, 400 k-points): 60 s on 4 vCPUs (Intel Xeon).", "r²SCAN single point (13 atoms, 400 k-points): 95 s on 4 vCPUs (Intel Xeon).", "Together these used 19 vCPU-minutes."]}}